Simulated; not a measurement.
{"formula": "Zr2NbFe5B2", "space_group": "P4/mbm", "property": "optical response and colour of a metal", "method": {"name": "r²SCAN", "program": "dft", "known_error": "In our tests on 21 metals, its reflectance near 633 nm missed the measured one by 4 percentage points in the median, but by 19 to 28 in copper, TiN and AuAl₂, and in an earlier test by 38 in VN."}, "notes": ["The spectrum is that of independent particles, without local fields or spin–orbit coupling. The free electrons' damping isn't calculated, but taken as 0.1 eV. The transitions between bands are smeared by 0.1 eV, and their lifetimes, which would smooth peaks and dips, are left out.", "A reflectance is a flat surface's at normal incidence, and the colour is that of its mirror reflection in daylight. They and ε are means over polarisations. The film is free-standing and has that mean ε, and the sunlight is AM1.5G. The sphere is far smaller than the wavelength, and a value for a range is a mean over photon energy.", "The lowest plasmon is taken as the first energy at which ε₁ rises through zero with an ε₂ under 2, or under 5 if that zero is sharp. The strongest peak of energy loss can lie far higher. Over 8 eV ε₁ often grazes zero, so the plasmon can be many eV wide, and another zero could have counted. Its energy hasn't been tested against measurement.", "The remaining notes are on the crystal's structure and ground state.", "r²SCAN puts the magnetic metals Cr, Fe and Co too low in energy beside many of their compounds, so one that has been made can seem unstable, most of all where that element is among its competing phases."], "structure": {"cell": {"a": 8.92, "c": 2.977}, "sites": [["Zr", "4g", 0.1747, 0.6747, 0], ["Nb", "2a", 0, 0, 0], ["Fe", "2c", 0, 0.5, 0.5], ["Fe", "8j", 0.0695, 0.2221, 0.5], ["B", "4g", 0.3806, 0.8806, 0]], "relaxed_in": "r²SCAN", "starting_structure": "a guess, made by putting other elements into a known structure and scaling its cell"}, "values": {"unscreened_plasma_energy_of_free_electrons_eV": 2.56, "polarisation_of_plasmon_and_onset": "none, as they are those of the mean ε", "lowest_plasmon_eV": 20.37, "interband_onset_eV": null, "reflectance_percent": {"450 nm": 58, "550 nm": 58, "633 nm": 57, "650 nm": 56}, "permittivity_at_633_nm": {"ε1": 18, "ε2": 33}, "interband_ε2": {"0.5 eV": 19, "0.75 eV": 18, "1 eV": 17, "1.25 eV": 25, "1.5 eV": 30, "2 eV": 33, "3 eV": 23, "5 eV": 13}, "colour_CIELAB": {"L*": 81, "a*": -1, "b*": 0, "C*": 1}, "sunlight_absorbed_by_an_opaque_piece_percent": 44, "daylight_through_a_10_nm_film_percent": 12, "width_of_hyperbolic_range_eV": 0.0, "absorption_of_a_small_sphere_in_water_um2_per_um3": {"400 to 700 nm": 8.3, "700 to 1350 nm": 2.2}, "mean_interband_ε2_from_800_to_2500_nm": 22}, "ground_state": {"method": "r²SCAN", "program": "dft", "energy_above_hull_meV_per_atom": 217, "magnetic_order": "none"}, "notes_on_the_results": {"notes": ["The free electrons' plasma energy is 2.56 eV (2.6 across c and 2.5 along c). The mean ε₁ first rises through zero at 0.43 eV, but with an ε₂ of 25 that is too damped to count as a plasmon. The lowest zero that is sharp, or has little loss, is the plasmon at 20.37 eV.", "Up to 8 eV, the mean ε₂ of the transitions between bands has a local peak of 34 at 2.1 eV. It is already over 1 at 0.3 eV, the lowest energy that is looked at, so no onset is given. A clear window, in which it stays under 1 just above the plasmon, is looked for only where the plasmon lies under 5 eV.", "At 633 nm, depending on the polarisation, it reflects 58% across c and 53% along c, a contrast of 5 points.", "The absorption of a small sphere of it in water has no strong, clear peak between 0.5 and 5 eV, but rises to 40 μm² per μm³ by 5 eV. The sphere's plasmon needs ε₁ near −3.5 and a small ε₂.", "From 3.40 eV to 3.75 eV, ε₁ is negative for one polarisation and positive for another, and that is the widest of several such stretches. But to count as hyperbolic it has to be larger in size than ε₂ in both, and no such range is 0.05 eV wide. Within that stretch it comes nearest at 3.64 eV, where ε is −0.74 + 18i across c and 5.7 + 24i along c."]}, "run_times": {"this_property": ["r²SCAN single point with independent-particle optics (20 atoms, 256 k-points, 281 bands, k·p interpolation between the k-points): 7.7 min on 4 vCPUs (Intel Xeon)."]}}